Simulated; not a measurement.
{"formula": "Ca2AgPaS5", "space_group": "Cmc2_1", "property": "relaxed structure and formation energy", "method": {"name": "r²SCAN+rVV10", "program": "dft", "known_error": "On compounds of Pa to Cm in our tests, with or without rVV10, it missed over 50 measured formation enthalpies by 0.07 to 0.08 eV per atom and 147 volumes by 2.2% on average. Its competing phases and elements may have used any of our builds. Put on one zero, their energies agreed within 0.13 meV per atom in nine of ten, but about one magnetic run in fifty ended in another state."}, "notes": ["A learned potential took the relaxation's first steps, and DFT finished it. No distortion of lower symmetry was looked for, except any that an order of spins or orbitals brings, so the crystal may be unstable against one.", "The values with spin–orbit coupling rest on a further run, with no atom moved. All the others leave it out. With Pa to Cm we haven't tested the coupling's effect on the formation energy against measurement, and it can differ much between functionals and between programs.", "The hull is built from a list of measured and predicted phases of these elements, in the same method. Most of those were relaxed by a learned potential and then loosely by DFT, which in a few left the potential's cell as it was.", "In our tests the cohesive energies of 22 transition metals missed by 0.4 eV per atom on average, and a compound carries its elements' errors in proportion.", "In our tests the cohesive energies of Th to Cm missed by up to 1 eV per atom.", "A label such as Ca1 counts that element's sites, in the structure's order.", "The formation energy is relative to fcc Ag, fcc Ca, tetragonal Pa and orthorhombic S₈.", "Our list of phases has no other structure of this formula, so none was compared.", "Few compounds of Pa have been made, so a missing competing phase is likelier than usual.", "Protactinium has no stable isotope, so this crystal is radioactive.", "r²SCAN+rVV10 puts Cu's and Ag's filled d levels too high, so such a compound's gap is typically 0.6 to 1.1 eV too narrow, and can close.", "With spin–orbit coupling a gap in r²SCAN+rVV10 is usually too narrow, so it needn't be nearer the real one than the gap without."], "structure": {"cell": {"a": 4.032, "b": 16.216, "c": 13.743}, "sites": [["Ag", "4a", 0, 0.0988, 0], ["Ca", "4a", 0, 0.4343, 0.2543], ["Ca", "4a", 0, 0.4296, 0.9809], ["Pa", "4a", 0, 0.2653, 0.6242], ["S", "4a", 0, -0.0041, 0.8663], ["S", "4a", 0, 0.1035, 0.6193], ["S", "4a", 0, 0.2498, 0.2495], ["S", "4a", 0, 0.2523, 0.9934], ["S", "4a", 0, 0.4249, 0.6161]], "relaxed_in": "r²SCAN+rVV10", "before_relaxation": {"source": "a calculated one from the Alexandria database", "space_group": "Cmc2_1", "cell": {"a": 4.063, "b": 16.357, "c": 14.288}, "sites": [["Ag", "4a", 0, 0.1094, 0], ["Ca", "4a", 0, 0.4412, 0.25], ["Ca", "4a", 0, 0.4423, 0.985], ["Pa", "4a", 0, 0.2545, 0.619], ["S", "4a", 0, 0.0047, 0.8706], ["S", "4a", 0, 0.0931, 0.6183], ["S", "4a", 0, 0.259, 0.2387], ["S", "4a", 0, 0.2638, 0.9942], ["S", "4a", 0, 0.4138, 0.613]]}}, "values": {"formation_energy_eV_per_atom": -1.764, "energy_above_hull_meV_per_atom": 58, "cohesive_energy_eV_per_atom": 5.08, "band_gap_eV": 1.54, "gap_is_direct": false, "least_direct_gap_eV": 1.59, "density_g_per_cm3": 4.28, "volume_Å3_per_atom": 24.96, "magnetic_order": "none", "formation_energy_with_spin_orbit_eV_per_atom": -1.771, "band_gap_with_spin_orbit_eV": 1.33, "least_direct_gap_with_spin_orbit_eV": 1.44, "dimensions_of_bonding": 3, "is_polar": true, "nearest_neighbours_Å": {"Ag–S": 2.48, "Pa–S": 2.59, "Ca–S": 2.77}, "neighbours": {"Ag": "4 S (1 at 2.48, 1 at 2.49 and 2 at 2.60 Å), 2 Ca at 3.42 Å and 2 Pa at 3.44 Å [AgS₄ tetrahedron, angles 100 to 130°]", "Ca1 and Ca2": "6 S at 2.77 to 3.00 Å", "Pa": "6 S at 2.59 to 2.72 Å and 2 Ag at 3.44 Å [PaS₆ octahedron, angles 82 to 98°]", "S1": "1 Ag at 2.48 Å and 4 Ca (2 at 2.77 and 2 at 2.78 Å)", "S2": "1 Pa at 2.62 Å and 4 Ca (2 at 2.81 and 2 at 2.82 Å)", "S3": "2 Pa at 2.66 Å (98° apart) and 1 Ca at 2.99 Å", "S4": "1 Ag at 2.49 Å, 2 Pa at 2.72 Å and 1 Ca at 2.88 Å", "S5": "1 Pa at 2.59 Å, 2 Ag at 2.60 Å and 2 Ca at 2.97 and 3.00 Å"}, "shortest_distances_of_other_pairs_Å": {"Ca–Ca": 3.76}, "lowest_mixture_of_other_formulas": [{"formula": "AgPaS3", "space_group": "Cmcm", "share_of_atoms": 0.556, "formation_energy_eV_per_atom": -1.293, "structure_is_from": "our own calculations"}, {"formula": "CaS", "space_group": "Fm-3m", "share_of_atoms": 0.444, "formation_energy_eV_per_atom": -2.485, "structure_is_from": "the Materials Project"}], "energy_above_that_mixture_meV_per_atom": 58}, "notes_on_the_results": {"notes": ["Through its 4 S, Ag shares edges with 2 Ca and 2 Pa, and corners with 2 Ag (Ag–S–Ag 102°) and 5 Ca. Through its 6 S, Ca1 shares a face with 1 Ca, edges with 3 Ca and 2 Pa, and corners with 4 Ag, 4 Ca (Ca–S–Ca 156 to 179°) and 1 Pa. Through its 6 S, Ca2 shares a face with 1 Ca, edges with 2 Ag, 3 Ca and 2 Pa, and corners with 1 Ag, 4 Ca (Ca–S–Ca 156 to 179°) and 1 Pa. Through its 6 S, Pa shares edges with 2 Ag, 4 Ca and 2 Pa, and corners with 2 Ca.", "No moments survive from a start with parallel spins.", "The band gap is indirect, from Γ to the zone-boundary point k = (0.5, 0.5, 0.5). The least direct gap lies at Γ. Here k is in the reciprocal axes of the conventional cell."]}, "run_times": {"relaxation_and_ground_state": ["The learned potential PET-MAD, first guess at the structure, which DFT may not use (18 atoms): 9 s on 4 vCPUs (AMD EPYC).", "r²SCAN+rVV10 single point, 2 runs (18 atoms): 38 s (20 k-points) and 46 s (24 k-points, spin-polarised) on 4 vCPUs (Intel Xeon).", "r²SCAN+rVV10 single point (18 atoms, 96 k-points): 35 s on 16 vCPUs (Intel Xeon).", "r²SCAN+rVV10 relaxation (18 atoms, 24 k-points, 7 steps): 19 s on 16 vCPUs (Intel Xeon).", "r²SCAN+rVV10 single point with band energies, 2 runs (18 atoms, 24 k-points): 19 s (bands at 22 k-points) and 36 s (bands at 52 k-points) on 16 vCPUs.", "r²SCAN+rVV10+SOC single point with band energies, 2 runs (18 atoms, 20 k-points): 16 s (bands at 10 k-points) and 56 s (with a search for the band edges over many further k-points) on 16 vCPUs.", "Together these used 54 vCPU-minutes."]}}